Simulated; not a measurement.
{"formula": "C8H16O4", "space_group": "I4", "property": "refractive index and optical absorption", "method": {"name": "r²SCAN+rVV10 by independent particles, moved to HSE06's gap, without excitons, local fields, phonons or spin–orbit coupling", "program": "dft", "known_error": "In our tests on three crystals of molecules or rare-gas atoms the refractive index was 6 to 9% too high, partly because their relaxed cells are denser than the measured ones."}, "notes": ["The onsets rest on HSE06's gap, which is too narrow in such crystals, and leave out excitons, which lower a real edge and so take back much of that error, or reverse it. In our two tests, that gap lay 0.3 and 0.4 eV above the measured edge of absorption.", "The remaining notes are on the crystal's structure and ground state.", "In a crystal of molecules, the gap in r²SCAN+rVV10 was typically 35 to 45% narrower than by G₀W₀ in our tests."], "caution": "The crystal's structure or ground state is in some doubt; see the notes after the results.", "values": {"refractive_index_at_long_wavelengths": 1.56, "electronic_permittivity": 2.43, "refractive_index_at_589_nm": 1.57, "refractive_index_at_589_nm_by_polarisation": {"across c": 1.58, "along c": 1.56}, "birefringence_at_long_wavelengths": 0.02, "birefringence_at_589_nm": 0.02, "abbe_number": 81, "onset_of_direct_absorption_at_1_per_μm_eV": 8.67, "onset_above_band_gap_eV": 0.57, "onset_of_direct_absorption_at_10_per_μm_eV": 9.02, "direct_absorption_at_589_nm_per_μm": 0, "efficiency_of_an_ideal_solar_cell_0.5_μm_thick_by_direct_absorption_percent": 0.0}, "structure": {"cell": {"a": 10.316, "c": 3.996}, "sites": [["C", "8c", 0.0492, 0.1583, 0], ["C", "8c", 0.0922, 0.2951, 0.073], ["H", "8c", 0.0221, 0.364, 0.9723], ["H", "8c", 0.0428, 0.1378, 0.7308], ["H", "8c", 0.0983, 0.3086, 0.3436], ["H", "8c", 0.1869, 0.3144, 0.9633], ["O", "8c", 0.0749, 0.8575, 0.1455]], "relaxed_in": "r²SCAN+rVV10", "starting_structure": "a measured one from the Crystallography Open Database"}, "ground_state": {"method": "r²SCAN+rVV10", "program": "dft", "energy_above_hull_meV_per_atom": 154, "magnetic_order": "none"}, "notes_on_the_results": {"notes": ["Every transition is moved up by 1.27 eV, which makes the least direct gap 8.21 eV, as in HSE06. The band gap in HSE06 is 8.10 eV, and without phonons nothing is absorbed between the two.", "The transition across r²SCAN+rVV10's least direct gap, at Γ, is forbidden or nearly so: its Kane energy 2|p|²/m is under 0.01 eV. The first transition at that point whose mean Kane energy is 1 eV or more lies 0.48 eV higher.", "Direct absorption that is under 1 per μm, but can still matter in a thick piece, begins at the least direct gap of 8.21 eV.", "Some polarisation reaches 1 per μm at 8.52 eV, and at 8.98 eV all of them do, a spread of 0.46 eV. By axis, it is first reached at 8.52 eV across c and 8.98 eV along c.", "Up to 15 eV, the mean ε₂, smoothed by 0.1 eV, has peaks of 1.7 at 9.9 eV, 3.8 at 12.8 eV and 3.7 at 14.0 eV.", "The remaining notes are on the crystal's structure and ground state.", "Its volume ends 6% smaller than in the measured structure from which it began. The calculation leaves out thermal and zero-point expansion.", "Another structure of this formula, a measured one (COD 7225252) in space group P-1, made of separate C₄H₈O₂ molecules, lies 23 meV per atom below the crystal."]}, "run_times": {"this_property": ["HSE06 single point with band energies (28 atoms, 24 k-points, bands at 1 k-point): 12 s on 16 vCPUs (Intel Xeon).", "r²SCAN+rVV10 single point with independent-particle optics (28 atoms, 81 k-points, 102 bands, k·p interpolation between the k-points): 57 s on 4 vCPUs (Intel Xeon).", "r²SCAN+rVV10 single point with independent-particle optics (28 atoms, 81 k-points, 1 k-point for the optics, 48 empty bands): 72 s on 4 vCPUs (Intel Xeon).", "Together these used 12 vCPU-minutes."]}}